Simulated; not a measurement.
{"formula": "Y4Ni6Al23", "space_group": "C2/m", "property": "relaxed structure and formation energy", "method": {"name": "r²SCAN", "program": "dft", "known_error": "On alloys and other crystals with few anions or none in our tests, it missed measured formation enthalpies by 0.05 eV per atom and volumes by 1.5% on average. Its competing phases and elements may have used one too. Put on one zero, their energies agreed within 0.13 meV per atom in nine of ten, but about one magnetic run in fifty ended in another state."}, "notes": ["A learned potential took the relaxation's first steps, and DFT finished it. No distortion of lower symmetry was looked for, except any that an order of spins or orbitals brings, so the crystal may be unstable against one.", "The hull is built from a list of measured and predicted phases of these elements, in the same method. Most of those were relaxed by a learned potential and then loosely by DFT, which in a few left the potential's cell as it was.", "In our tests the cohesive energies of 22 transition metals missed by 0.4 eV per atom on average, and a compound carries its elements' errors in proportion.", "The states at the Fermi level are averaged over about 0.1 eV.", "A label such as Y1 counts that element's sites, in the structure's order.", "The formation energy is relative to hcp Y (ferromagnetic in r²SCAN, unlike the real metal; the moments lower it by about 40 meV per atom), ferromagnetic fcc Ni and fcc Al.", "Our list of phases has no other structure of this formula, so none was compared."], "structure": {"cell": {"a": 15.768, "b": 4.051, "c": 18.181, "beta": 112.92}, "sites": [["Y", "4i", 0.2646, 0, 0.7181], ["Y", "4i", 0.4275, 0, 0.0936], ["Ni", "4i", 0.0074, 0, 0.6367], ["Ni", "4i", 0.2269, 0, 0.8988], ["Ni", "4i", 0.3109, 0, 0.4322], ["Al", "2a", 0, 0, 0], ["Al", "4i", 0.0807, 0, 0.1869], ["Al", "4i", 0.09, 0, 0.551], ["Al", "4i", 0.0907, 0, 0.7801], ["Al", "4i", 0.1448, 0, 0.3579], ["Al", "4i", 0.2017, 0, 0.0208], ["Al", "4i", 0.255, 0, 0.546], ["Al", "4i", 0.2753, 0, 0.1756], ["Al", "4i", 0.3769, 0, 0.9047], ["Al", "4i", 0.391, 0, 0.3376], ["Al", "4i", 0.4321, 0, 0.5599], ["Al", "4i", 0.4677, 0, 0.7179]], "relaxed_in": "r²SCAN", "before_relaxation": {"source": "a calculated one from the Materials Project", "space_group": "C2/m", "cell": {"a": 15.778, "b": 4.045, "c": 18.162, "beta": 112.87}, "sites": [["Y", "4i", 0.2651, 0, 0.7182], ["Y", "4i", 0.4275, 0, 0.0935], ["Ni", "4i", 0.0073, 0, 0.6368], ["Ni", "4i", 0.2271, 0, 0.8988], ["Ni", "4i", 0.3112, 0, 0.4322], ["Al", "2a", 0, 0, 0], ["Al", "4i", 0.0805, 0, 0.187], ["Al", "4i", 0.0898, 0, 0.5511], ["Al", "4i", 0.0913, 0, 0.7802], ["Al", "4i", 0.1448, 0, 0.3581], ["Al", "4i", 0.2015, 0, 0.0207], ["Al", "4i", 0.2546, 0, 0.5459], ["Al", "4i", 0.275, 0, 0.1756], ["Al", "4i", 0.377, 0, 0.9046], ["Al", "4i", 0.3908, 0, 0.3373], ["Al", "4i", 0.4319, 0, 0.5602], ["Al", "4i", 0.4679, 0, 0.7182]]}}, "values": {"formation_energy_eV_per_atom": -0.541, "energy_above_hull_meV_per_atom": 4, "cohesive_energy_eV_per_atom": 4.39, "band_gap_eV": 0.0, "states_at_fermi_level_per_eV_per_atom": 0.25, "unenhanced_sommerfeld_coefficient_mJ_per_K2_per_mol_of_atoms": 0.59, "density_g_per_cm3": 4.12, "volume_Å3_per_atom": 16.21, "magnetic_order": "none", "dimensions_of_bonding": 3, "is_polar": false, "nearest_neighbours_Å": {"Ni–Al": 2.32, "Al–Al": 2.59, "Y–Al": 3.03}, "neighbours": {"Y1": "13 Al at 3.03 to 3.35 Å and 2 Ni at 3.23 Å", "Y2": "13 Al at 3.05 to 3.28 Å and 2 Ni at 3.21 Å", "Ni1": "9 Al at 2.39 to 2.72 Å", "Ni2": "7 Al at 2.32 to 2.49 Å and 2 Y at 3.21 Å", "Ni3": "8 Al at 2.36 to 2.55 Å and 2 Y at 3.23 Å", "Al1 and Al2": "8 Al at 2.86 to 3.15 Å and 4 Y at 3.10 to 3.13 Å [cuboctahedron]", "Al3": "3 Ni (1 at 2.39 and 2 at 2.50 Å), 6 Al at 2.64 to 2.80 Å and 1 Y at 3.21 Å [1 more Ni at 3.15 Å]", "Al4": "2 Ni at 2.38 and 2.42 Å (154° apart), 7 Al at 2.73 to 3.04 Å and 3 Y (2 at 3.16 and 1 at 3.35 Å)", "Al5": "2 Ni at 2.43 and 2.44 Å (147° apart), 7 Al at 2.69 to 3.04 Å and 2 Y at 3.10 Å", "Al6": "3 Ni (1 at 2.40 and 2 at 2.49 Å), 6 Al at 2.59 to 3.05 Å and 3 Y (2 at 3.05 and 1 at 3.28 Å)", "Al7": "3 Ni (2 at 2.38 and 1 at 2.55 Å), 6 Al at 2.59 to 2.74 Å and 1 Y at 3.07 Å", "Al8": "2 Ni at 2.43 Å, 7 Al at 2.59 to 3.15 Å and 3 Y (2 at 3.03 and 1 at 3.28 Å)", "Al9": "1 Ni at 2.32 Å, 8 Al at 2.86 to 3.04 Å and 3 Y (1 at 3.07, 1 at 3.16 and 1 at 3.21 Å) [distorted cuboctahedron]", "Al10": "3 Ni (1 at 2.50 and 2 at 2.51 Å), 7 Al at 2.68 to 3.04 Å and 2 Y at 3.03 Å", "Al11": "3 Ni (1 at 2.36 and 2 at 2.48 Å) and 7 Al at 2.68 to 3.04 Å", "Al12": "8 Al at 2.69 to 2.95 Å, 2 Ni at 2.72 Å and 2 Y at 3.17 and 3.21 Å"}, "lowest_mixture_of_other_formulas": [{"formula": "YNi3Al9", "space_group": "R32", "share_of_atoms": 0.788, "formation_energy_eV_per_atom": -0.553, "structure_is_by_analogy": true}, {"formula": "YAl3", "space_group": "P6_3/mmc", "share_of_atoms": 0.121, "formation_energy_eV_per_atom": -0.468, "structure_is_from": "the Materials Project"}, {"formula": "YAl2", "space_group": "Fd-3m", "share_of_atoms": 0.091, "formation_energy_eV_per_atom": -0.581, "structure_is_from": "the Materials Project"}], "energy_above_that_mixture_meV_per_atom": 4}, "measured": ["Measured: formation enthalpy -1670 kJ/mol (high-temperature direct synthesis calorimetry)."], "notes_on_the_results": {"notes": ["The relaxed crystal is itself among the listed phases, one from the Materials Project, and the Materials Project or the COD lists a sample in its space group.", "No lower state came from starting with parallel spins."]}, "run_times": {"relaxation_and_ground_state": ["The learned potential PET-OMat, first guess at the structure, which DFT may not use (33 atoms): 11 s on 4 vCPUs (AMD EPYC).", "r²SCAN single point, 5 runs (33 atoms): from 11 s (80 k-points, light settings) to 23 s (225 k-points) on 16 vCPUs (AMD EPYC), summing to 93 s.", "r²SCAN relaxation (33 atoms, 80 k-points, 5 steps): 22 s on 16 vCPUs (AMD EPYC).", "r²SCAN single point with band energies (33 atoms, 120 k-points, bands at 155 k-points): 37 s on 16 vCPUs (AMD EPYC).", "Together these used 41 vCPU-minutes."]}}